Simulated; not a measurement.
{"series": "On fluorinated α-Al₂O₃(0001), with 10.2 F per nm², one Al atom takes one hfac after another", "what_changes": "their number", "about": "These values are gathered from the members' own records, and the series may have further members that aren't given here. A pair of members is compared in the methods that have both. The methods disagree on it if two put it in opposite orders, each by more than any stated margin, and it's otherwise too close to tell if one is within that margin. Signs are counted likewise. A percentage is null where the mean size is within the margin. Agreement between methods doesn't show that they're right.", "quantities": [{"quantity": "the energy to take up the last ligand from its acid, in eV", "methods_and_checks": ["A model of a step in thermal atomic layer etching. Materials and reagents are varied systematically, so this pair needn't be a known or workable etch. Each value is the energy of its equation's right side less the left, so a large positive one is a very unfavourable step. What isn't in square brackets is a gas. Each gas is the one written molecule, though some would condense or form dimers, as those of Al and Ga do strongly. Plane-wave PAW DFT, with no zero-point terms. Learned potentials proposed the structures, r²SCAN+rVV10 converged them, and any other method is a single point on those. RPBE has no dispersion term, so can put a state that dispersion binds, as it does a large adsorbed molecule, far too high. This sort missed our check against the temperatures at which chlorosilanes and TiCl₄ begin to etch fluoride powders, which tests only an order. Over 17 cases, the energy of an atom's whole removal from one flat face in r²SCAN+rVV10 put 28 of 38 like pairs (74%) in the measured order, where the mark was 75% and chance gives 50%. Those cases rest on seven slabs, and no other ligand or sort of surface was tested. With two or more ligands on the atom, one search alone can miss a far lower form. "], "members": [{"member": "1", "note": "[surface] + Hhfac → [Al with 1 hfac] + HF. It starts from a rebuilt surface, 0.97 eV below the prepared one in r²SCAN+rVV10, in which the Al atom has moved 5.5 Å and has 3 F and 3 O as neighbours. With 1 hfac, 1 of the surface's own F has gone to a new site, and that state's energy includes this, on which the methods can differ much. hfac is hexafluoroacetylacetonate. Its own record lists a doubt.", "r²SCAN+rVV10": -0.87, "HSE06-D3(BJ)": -0.85, "rev-vdW-DF2": -0.68, "RPBE": 0.12, "ωB97M-V": -0.92}, {"member": "2", "note": "[Al with 1 hfac] + Hhfac → [Al with 2 hfac] + HF. It starts from a rebuilt surface, 0.97 eV below the prepared one in r²SCAN+rVV10, in which the Al atom has moved 5.5 Å and has 3 F and 3 O as neighbours. With 1 hfac, 1 of the surface's own F has gone to a new site, and that state's energy includes this, on which the methods can differ much. hfac is hexafluoroacetylacetonate. By a learned potential, the surface with 2 hfac on its Al atom and 2 F fewer is metastable by about 0.5 eV. Its own record lists a doubt.", "r²SCAN+rVV10": -0.1, "ωB97M-V": -0.2}, {"member": "3", "note": "[Al with 2 hfac] + Hhfac → [Al with 3 hfac] + HF. It starts from a rebuilt surface, 0.97 eV below the prepared one in r²SCAN+rVV10, in which the Al atom has moved 5.5 Å and has 3 F and 3 O as neighbours. With 3 hfac, 1 of the surface's own F has gone to a new site, and that state's energy includes this, on which the methods can differ much. hfac is hexafluoroacetylacetonate. By a learned potential, the surface with 2 hfac on its Al atom and 2 F fewer is metastable by about 0.5 eV. Its own record lists a doubt.", "r²SCAN+rVV10": 0.15, "ωB97M-V": 0.1}]}, {"quantity": "the energy for the atom to leave with its ligands, in eV", "methods_and_checks": ["A model of a step in thermal atomic layer etching. Materials and reagents are varied systematically, so this pair needn't be a known or workable etch. Each value is the energy of its equation's right side less the left, so a large positive one is a very unfavourable step. What isn't in square brackets is a gas. Each gas is the one written molecule, though some would condense or form dimers, as those of Al and Ga do strongly. Plane-wave PAW DFT, with no zero-point terms. Learned potentials proposed the structures, r²SCAN+rVV10 converged them, and any other method is a single point on those. RPBE has no dispersion term, so can put a state that dispersion binds, as it does a large adsorbed molecule, far too high. This sort missed our check against the temperatures at which chlorosilanes and TiCl₄ begin to etch fluoride powders, which tests only an order. Over 17 cases, the energy of an atom's whole removal from one flat face in r²SCAN+rVV10 put 28 of 38 like pairs (74%) in the measured order, where the mark was 75% and chance gives 50%. Those cases rest on seven slabs, and no other ligand or sort of surface was tested. With two or more ligands on the atom, one search alone can miss a far lower form. "], "members": [{"member": "1", "note": "[Al with 1 hfac] → [vacancy] + AlF₂(hfac). It starts from a rebuilt surface, 0.97 eV below the prepared one in r²SCAN+rVV10, in which the Al atom has moved 5.5 Å and has 3 F and 3 O as neighbours. With 1 hfac, 1 of the surface's own F has gone to a new site, and that state's energy includes this, on which the methods can differ much. Its own record lists a doubt.", "r²SCAN+rVV10": 4.37, "HSE06-D3(BJ)": 4.21, "rev-vdW-DF2": 3.77, "RPBE": 2.09, "ωB97M-V": 4.29}, {"member": "2", "note": "[Al with 2 hfac] → [vacancy] + AlF(hfac)₂. It starts from a rebuilt surface, 0.97 eV below the prepared one in r²SCAN+rVV10, in which the Al atom has moved 5.5 Å and has 3 F and 3 O as neighbours. By a learned potential, the surface with 2 hfac on its Al atom and 2 F fewer is metastable by about 0.5 eV. Its own record lists a doubt.", "r²SCAN+rVV10": 4.35, "HSE06-D3(BJ)": 3.98, "rev-vdW-DF2": 3.57, "ωB97M-V": 4.35}, {"member": "3", "note": "[Al with 3 hfac] → [vacancy] + Al(hfac)₃. It starts from a rebuilt surface, 0.97 eV below the prepared one in r²SCAN+rVV10, in which the Al atom has moved 5.5 Å and has 3 F and 3 O as neighbours. With 3 hfac, 1 of the surface's own F has gone to a new site, and that state's energy includes this, on which the methods can differ much. Its own record lists a doubt.", "r²SCAN+rVV10": 3.72, "HSE06-D3(BJ)": 3.04, "rev-vdW-DF2": 2.72, "ωB97M-V": 3.74}]}, {"quantity": "the energy of the whole removal from this site, in eV", "methods_and_checks": ["A model of a step in thermal atomic layer etching. Materials and reagents are varied systematically, so this pair needn't be a known or workable etch. Each value is the energy of its equation's right side less the left, so a large positive one is a very unfavourable step. What isn't in square brackets is a gas. Each gas is the one written molecule, though some would condense or form dimers, as those of Al and Ga do strongly. Plane-wave PAW DFT, with no zero-point terms. Learned potentials proposed the structures, r²SCAN+rVV10 converged them, and any other method is a single point on those. RPBE has no dispersion term, so can put a state that dispersion binds, as it does a large adsorbed molecule, far too high. This sort missed our check against the temperatures at which chlorosilanes and TiCl₄ begin to etch fluoride powders, which tests only an order. Over 17 cases, the energy of an atom's whole removal from one flat face in r²SCAN+rVV10 put 28 of 38 like pairs (74%) in the measured order, where the mark was 75% and chance gives 50%. Those cases rest on seven slabs, and no other ligand or sort of surface was tested. With two or more ligands on the atom, one search alone can miss a far lower form. "], "members": [{"member": "1", "note": "[surface] + Hhfac → [vacancy] + AlF₂(hfac) + HF. It starts from a rebuilt surface, 0.97 eV below the prepared one in r²SCAN+rVV10, in which the Al atom has moved 5.5 Å and has 3 F and 3 O as neighbours. Its own record lists a doubt.", "r²SCAN+rVV10": 3.51, "HSE06-D3(BJ)": 3.35, "rev-vdW-DF2": 3.08, "RPBE": 2.21, "ωB97M-V": 3.37}, {"member": "2", "note": "[surface] + 2 Hhfac → [vacancy] + AlF(hfac)₂ + 2 HF. It starts from a rebuilt surface, 0.97 eV below the prepared one in r²SCAN+rVV10, in which the Al atom has moved 5.5 Å and has 3 F and 3 O as neighbours. Its own record lists a doubt.", "r²SCAN+rVV10": 3.39, "HSE06-D3(BJ)": 3.25, "rev-vdW-DF2": 3.06, "RPBE": 2.4, "ωB97M-V": 3.22}, {"member": "3", "note": "[surface] + 3 Hhfac → [vacancy] + Al(hfac)₃ + 3 HF. It starts from a rebuilt surface, 0.97 eV below the prepared one in r²SCAN+rVV10, in which the Al atom has moved 5.5 Å and has 3 F and 3 O as neighbours. Its own record lists a doubt.", "r²SCAN+rVV10": 2.9, "HSE06-D3(BJ)": 2.82, "rev-vdW-DF2": 2.67, "RPBE": 2.4, "ωB97M-V": 2.71}], "agreement": {"margin": 0.03, "all methods but RPBE": {"on_each_member's_sign": {"agree": 3, "disagree": 0}, "on_each_pair's_order": {"agree": 2, "disagree": 0, "too_close_to_tell": 1}}, "all methods": {"on_each_member's_sign": {"agree": 3, "disagree": 0}, "on_each_pair's_order": {"agree": 0, "disagree": 2, "too_close_to_tell": 1}}, "HSE06-D3(BJ) against r²SCAN+rVV10": {"on_each_member's_sign": {"agree": 3, "disagree": 0}, "on_each_pair's_order": {"agree": 3, "disagree": 0}, "mean_difference": -0.127, "mean_absolute_difference_as_percent_of_the_mean_size": 3.9, "mean_absolute_difference_in_changes_between_members_as_percent_of_their_mean_size": 13.1}, "rev-vdW-DF2 against r²SCAN+rVV10": {"on_each_member's_sign": {"agree": 3, "disagree": 0}, "on_each_pair's_order": {"agree": 2, "disagree": 0, "too_close_to_tell": 1}, "mean_difference": -0.33, "mean_absolute_difference_as_percent_of_the_mean_size": 10.1, "mean_absolute_difference_in_changes_between_members_as_percent_of_their_mean_size": 32.8}, "ωB97M-V against r²SCAN+rVV10": {"on_each_member's_sign": {"agree": 3, "disagree": 0}, "on_each_pair's_order": {"agree": 3, "disagree": 0}, "mean_difference": -0.167, "mean_absolute_difference_as_percent_of_the_mean_size": 5.1, "mean_absolute_difference_in_changes_between_members_as_percent_of_their_mean_size": 8.2}, "RPBE against r²SCAN+rVV10": {"on_each_member's_sign": {"agree": 3, "disagree": 0}, "on_each_pair's_order": {"agree": 0, "disagree": 2, "too_close_to_tell": 1}, "mean_difference": -0.93, "mean_absolute_difference_as_percent_of_the_mean_size": 28.5, "mean_absolute_difference_in_changes_between_members_as_percent_of_their_mean_size": 131.1}}}]}